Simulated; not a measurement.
{"material": "Tl on N-terminated diamond(111)", "family": "contacts to diamond", "design": {"semiconductor": "diamond", "face": "(111)", "contact": "Tl", "termination": "N"}, "name": "Tl on N-terminated diamond(111)", "semiconductor": "diamond", "semiconductor_face": "(111)", "contact": "Tl", "contact_structure": "hcp", "contact_space_group": "P6_3/mmc", "spin": "none, so any magnetic order is left out", "terminating_element": "N", "segregated_element": null, "method": "Periodic cells of alternating semiconductor and contact, each with two interfaces and its own orientation of the contact, which takes the strain. The learned potential PET-MAD chose each cell's endings and arrangement. Our DFT code then relaxed all but the semiconductor's middle in r²SCAN (PAW, 480 eV). A barrier joins r²SCAN's Fermi level to the bulk's HSE06 band edges through the electrostatic potential in that middle, with spin–orbit coupling in the valence edge. It and the interface energy are means of the cell's two interfaces. The interface energy is against the bulk semiconductor and the strained contact, whose strain energy is the learned potential's, at the chemical potentials given, which are in the middle of any range that is left free, and against the pure element for any added atoms. That with no reservoir has each cell at the potentials that favour it least, of those that the two crystals allow. A relaxation has settled once its forces are under 0.12 eV/Å and the next step promises under 0.03 eV, or once they are under 0.35 eV/Å and two steps have gained under 0.03 eV.", "check_against_measurements": {"summary": "This method failed its comparison with measurements on such contacts. Against published hole barriers of 38 contacts on bare or terminated diamond, it was 0.62 eV off (root mean square), and 0.31 eV too high on average. The difference between two contacts or terminations was 0.66 eV off, which ties with the 0.67 eV of predicting none. Compounds and interface energies are unchecked. That comparison came before terminated faces were made to keep their order, and a rerun of most of those cases was no better. The calculated gap is 5.30 eV, against a measured 5.47 (as quoted by Baumann and Nemanich, Journal of Applied Physics 83, 2072, 1998). So these values are this method's, and aren't known to be a real contact's.", "properties": {}}, "notes": ["every interface is clean and at 0 K; the search lets the outer 3 to 4 Å of each crystal mix, which for a reactive metal can take up most or all of the contact, as that may be only 11 Å thick", "the search is short and can miss the lowest arrangement, and the barriers have no image lowering or band bending", "the k-mesh is shifted to leave out the zone's centre, so states at a band's very edge aren't sampled; a negative barrier means that the Fermi level lies in the band, and its size is rough", "VASP supplied the band edges' small steps from the k-mesh to the true extrema, and the spin–orbit shift", "each face has one terminating atom for each of its outer atoms, and the search favoured arrangements that keep that layer on it under the contact"], "caution": "Some of these results are doubtful; see the notes after them.", "electron_barrier_eV": 0.48, "hole_barrier_eV": 4.82, "hse06_band_gap_eV": 5.3, "interface_energy_J_per_m2": 3.26, "interface_energy_with_no_reservoir_J_per_m2": 3.26, "values_are": "means over the cells", "cells_without_a_result": 0, "barrier_standard_error_eV": 0.1, "barrier_standard_error_is": "from the 0.17 eV by which such a contact's cells usually scatter", "chemical_potentials_against_the_elements_eV": {"C": 0.0, "Tl": 0.0}, "cells": [{"contact_face": "(10-10)", "contact_strains_percent": [3.5, -5.8], "area_angstrom2": 38.4, "formula": "C112N14Tl20", "electron_barrier_eV": 0.49, "hole_barrier_eV": 4.81, "interface_energy_J_per_m2": 3.3, "k_mesh": [6, 6, 1], "largest_force_eV_per_angstrom": 0.176, "relaxation_settled": true, "thickest_mixed_layer_angstrom": 0.0, "contact_atoms": 20, "contact_atoms_over_3.6_angstrom_from_the_semiconductors": 20, "structure_from_the_learned_potential": {"lattice_angstrom": [[-1.259, 6.541, 0.0], [-5.035, -4.361, 0.0], [1.524, 0.6, 35.347]], "species": ["Tl", "Tl", "Tl", "Tl", "Tl", "Tl", "N", "N", "N", "N", "N", "N", "N", "C", "C", "C", "C", "C", "C", "C", "C", "C", "C", "C", "C", "C", "C", "C", "C", "C", "C", "C", "C", "C", "C", "C", "C", "C", "C", "C", "C", "C", "C", "C", "C", "C", "C", "C", "C", "C", "C", "C", "C", "C", "C", "C", "C", "C", "C", "C", "C", "C", "C", "C", "C", "C", "C", "C", "C", "C", "C", "C", "C", "C", "C", "C", "C", "C", "C", "C", "C", "C", "C", "C", "C", "C", "C", "C", "C", "C", "C", "C", "C", "C", "C", "C", "C", "C", "C", "C", "C", "C", "C", "C", "C", "C", "C", "C", "C", "C", "C", "C", "C", "C", "C", "C", "C", "C", "C", "C", "C", "C", "C", "C", "C", "N", "N", "N", "N", "N", "N", "N", "Tl", "Tl", "Tl", "Tl", "Tl", "Tl", "Tl", "Tl", "Tl", "Tl", "Tl", "Tl", "Tl", "Tl"], "cartesian_positions_angstrom": [[-5.532, -0.167, -14.378], [-3.029, 2.043, -14.352], [-1.996, 5.849, -11.792], [-4.521, 3.691, -11.689], [-3.855, 0.41, -11.268], [-1.327, 2.558, -11.232], [-5.035, 2.909, -8.472], [-5.034, -1.452, -8.465], [-2.514, 2.905, -8.465], [-3.773, 0.723, -8.465], [-1.253, 5.086, -8.471], [-2.516, -1.453, -8.471], [-1.255, 0.725, -8.469], [-5.035, -2.907, -7.952], [-5.036, 1.457, -7.953], [-3.778, 3.638, -7.953], [-3.77, -0.733, -7.948], [-2.508, 1.452, -7.949], [-1.254, -0.731, -7.955], [-1.257, 3.637, -7.943], [-5.034, 1.456, -6.421], [-3.775, 3.633, -6.419], [-5.034, -2.906, -6.42], [-3.778, -0.726, -6.418], [-2.518, 1.454, -6.417], [-1.259, 3.634, -6.415], [-1.257, -0.728, -6.42], [0.0, 0.002, -5.907], [-3.776, -2.181, -5.911], [-5.037, 0.002, -5.908], [-3.776, 2.182, -5.908], [-1.258, 2.18, -5.908], [-2.517, 4.36, -5.907], [-2.517, -0.001, -5.907], [-6.293, 2.18, -4.364], [-3.777, -2.18, -4.367], [-2.518, -0.0, -4.363], [-3.776, 2.18, -4.366], [-2.518, 4.36, -4.365], [-5.034, 0.001, -4.364], [-1.258, 2.178, -4.366], [-5.036, -1.454, -3.854], [-1.26, 5.088, -3.855], [-3.776, 0.728, -3.852], [-5.034, 2.907, -3.856], [-1.257, 0.725, -3.854], [-2.515, 2.906, -3.856], [-2.517, -1.456, -3.854], [-5.036, -1.454, -2.313], [-1.259, 5.088, -2.313], [-3.777, 0.727, -2.313], [-5.036, 2.907, -2.313], [-1.259, 0.727, -2.313], [-2.518, 2.907, -2.313], [-2.518, -1.454, -2.313], [-3.777, -0.727, -1.799], [-5.036, 1.454, -1.799], [-2.518, 1.454, -1.799], [-3.777, 3.634, -1.799], [-5.036, -2.907, -1.799], [-1.259, 3.634, -1.799], [-1.259, -0.727, -1.799], [-3.777, -0.727, -0.257], [-5.036, 1.454, -0.257], [-2.518, 1.454, -0.257], [-3.777, 3.634, -0.257], [-5.036, -2.907, -0.257], [-1.259, 3.634, -0.257], [-1.259, -0.727, -0.257], [-2.518, 0.0, 0.257], [-3.777, 2.18, 0.257], [-1.259, 2.18, 0.257], [-2.518, 4.361, 0.257], [-3.777, -2.18, 0.257], [-5.036, 0.0, 0.257], [-1.259, 6.541, 0.257], [-2.518, 0.0, 1.799], [-3.777, 2.18, 1.799], [-1.259, 2.18, 1.799], [-2.518, 4.361, 1.799], [-3.777, -2.18, 1.799], [-5.036, 0.0, 1.799], [-1.259, 6.541, 1.799], [-1.259, 0.727, 2.313], [-2.518, 2.907, 2.313], [-5.036, -1.454, 2.313], [-1.259, 5.088, 2.313], [-2.518, -1.454, 2.313], [-3.777, 0.727, 2.313], [-5.036, 2.907, 2.313], [-1.261, 0.729, 3.856], [-2.518, 2.908, 3.853], [-5.035, -1.452, 3.854], [-1.26, 5.09, 3.855], [-2.517, -1.452, 3.857], [-3.777, 0.726, 3.856], [-5.035, 2.909, 3.856], [-3.777, -0.727, 4.366], [-1.259, -0.725, 4.367], [-5.035, 1.456, 4.363], [-1.26, 3.635, 4.364], [-3.775, 3.635, 4.365], [-2.52, 1.456, 4.368], [-5.035, -2.906, 4.366], [-3.779, -0.728, 5.908], [-5.038, 1.454, 5.906], [-1.262, -0.724, 5.909], [-3.778, 3.637, 5.909], [-2.521, 1.454, 5.91], [-1.261, 3.633, 5.909], [-5.04, -2.906, 5.91], [-3.779, -2.182, 6.42], [-6.297, 2.181, 6.417], [-2.521, 0.001, 6.418], [-1.263, 2.181, 6.422], [-2.518, 4.364, 6.419], [-3.781, 2.182, 6.42], [-5.037, 0.0, 6.421], [-6.292, 2.178, 7.945], [-2.522, 0.005, 7.949], [-3.776, 2.182, 7.958], [-1.264, 2.181, 7.954], [-3.782, -2.177, 7.95], [-2.513, 4.357, 7.953], [-5.034, -0.0, 7.957], [-5.042, 2.912, 8.468], [-1.257, 0.724, 8.468], [-5.041, -1.458, 8.474], [-2.519, 2.909, 8.48], [-2.518, -1.451, 8.47], [-1.26, 5.089, 8.472], [-3.776, 0.727, 8.473], [-5.135, -3.269, 11.229], [-2.609, -1.121, 11.274], [-5.735, -0.025, 11.733], [-3.211, 2.134, 11.79], [-0.903, -0.553, 14.362], [-3.434, -2.727, 14.373], [-1.514, 2.704, 14.964], [-4.029, 0.521, 14.975], [-4.662, -3.871, 17.353], [-2.148, -1.687, 17.351], [-2.772, 1.586, 18.003], [-5.294, -0.599, 18.001], [-0.898, -0.624, 20.383], [-3.414, -2.812, 20.398]]}, "structure_relaxed_in_r2scan": {"lattice_angstrom": [[-1.259, 6.541, 0.0], [-5.035, -4.361, 0.0], [1.142, 0.935, 36.773]], "species": ["Tl", "Tl", "Tl", "Tl", "Tl", "Tl", "N", "N", "N", "N", "N", "N", "N", "C", "C", "C", "C", "C", "C", "C", "C", "C", "C", "C", "C", "C", "C", "C", "C", "C", "C", "C", "C", "C", "C", "C", "C", "C", "C", "C", "C", "C", "C", "C", "C", "C", "C", "C", "C", "C", "C", "C", "C", "C", "C", "C", "C", "C", "C", "C", "C", "C", "C", "C", "C", "C", "C", "C", "C", "C", "C", "C", "C", "C", "C", "C", "C", "C", "C", "C", "C", "C", "C", "C", "C", "C", "C", "C", "C", "C", "C", "C", "C", "C", "C", "C", "C", "C", "C", "C", "C", "C", "C", "C", "C", "C", "C", "C", "C", "C", "C", "C", "C", "C", "C", "C", "C", "C", "C", "C", "C", "C", "C", "C", "C", "N", "N", "N", "N", "N", "N", "N", "Tl", "Tl", "Tl", "Tl", "Tl", "Tl", "Tl", "Tl", "Tl", "Tl", "Tl", "Tl", "Tl", "Tl"], "cartesian_positions_angstrom": [[-5.34, -0.347, -14.93], [-2.816, 1.832, -14.927], [-2.204, 5.989, -12.911], [-4.758, 3.807, -12.929], [-3.938, 0.516, -12.045], [-1.459, 2.73, -12.017], [-5.031, 2.904, -8.475], [-5.031, -1.458, -8.474], [-2.513, 2.907, -8.471], [-3.772, 0.726, -8.472], [-1.25, 5.086, -8.472], [-2.514, -1.454, -8.473], [-1.254, 0.726, -8.474], [-5.03, -2.911, -7.973], [-5.03, 1.454, -7.969], [-3.775, 3.634, -7.975], [-3.773, -0.729, -7.972], [-2.511, 1.452, -7.97], [-1.253, -0.728, -7.974], [-1.252, 3.632, -7.972], [-5.038, 1.453, -6.426], [-3.777, 3.635, -6.43], [-5.038, -2.907, -6.43], [-3.78, -0.728, -6.428], [-2.52, 1.456, -6.426], [-1.26, 3.634, -6.429], [-1.261, -0.725, -6.429], [-0.001, 0.0, -5.914], [-3.779, -2.182, -5.914], [-5.038, -0.0, -5.914], [-3.78, 2.182, -5.914], [-1.259, 2.181, -5.913], [-2.518, 4.362, -5.916], [-2.52, 0.001, -5.916], [-6.299, 2.184, -4.37], [-3.78, -2.178, -4.37], [-2.523, 0.001, -4.372], [-3.781, 2.183, -4.37], [-2.521, 4.363, -4.372], [-5.04, 0.002, -4.372], [-1.264, 2.183, -4.369], [-5.039, -1.451, -3.856], [-1.262, 5.09, -3.855], [-3.78, 0.728, -3.856], [-5.039, 2.909, -3.855], [-1.265, 0.728, -3.855], [-2.522, 2.91, -3.854], [-2.52, -1.452, -3.855], [-5.036, -1.454, -2.313], [-1.259, 5.088, -2.313], [-3.777, 0.727, -2.313], [-5.036, 2.907, -2.313], [-1.259, 0.727, -2.313], [-2.518, 2.907, -2.313], [-2.518, -1.454, -2.313], [-3.777, -0.727, -1.799], [-5.036, 1.454, -1.799], [-2.518, 1.454, -1.799], [-3.777, 3.634, -1.799], [-5.036, -2.907, -1.799], [-1.259, 3.634, -1.799], [-1.259, -0.727, -1.799], [-3.777, -0.727, -0.257], [-5.036, 1.454, -0.257], [-2.518, 1.454, -0.257], [-3.777, 3.634, -0.257], [-5.036, -2.907, -0.257], [-1.259, 3.634, -0.257], [-1.259, -0.727, -0.257], [-2.518, 0.0, 0.257], [-3.777, 2.18, 0.257], [-1.259, 2.18, 0.257], [-2.518, 4.361, 0.257], [-3.777, -2.18, 0.257], [-5.036, 0.0, 0.257], [-1.259, 6.541, 0.257], [-2.518, 0.0, 1.799], [-3.777, 2.18, 1.799], [-1.259, 2.18, 1.799], [-2.518, 4.361, 1.799], [-3.777, -2.18, 1.799], [-5.036, 0.0, 1.799], [-1.259, 6.541, 1.799], [-1.259, 0.727, 2.313], [-2.518, 2.907, 2.313], [-5.036, -1.454, 2.313], [-1.259, 5.088, 2.313], [-2.518, -1.454, 2.313], [-3.777, 0.727, 2.313], [-5.036, 2.907, 2.313], [-1.263, 0.723, 3.856], [-2.519, 2.906, 3.856], [-5.036, -1.457, 3.856], [-1.26, 5.084, 3.855], [-2.518, -1.456, 3.854], [-3.779, 0.724, 3.855], [-5.038, 2.907, 3.855], [-3.776, -0.729, 4.369], [-1.258, -0.73, 4.37], [-5.037, 1.452, 4.368], [-1.259, 3.63, 4.368], [-3.778, 3.632, 4.369], [-2.52, 1.452, 4.368], [-5.038, -2.911, 4.366], [-3.776, -0.729, 5.913], [-5.034, 1.452, 5.913], [-1.258, -0.728, 5.914], [-3.775, 3.634, 5.913], [-2.518, 1.451, 5.912], [-1.258, 3.634, 5.912], [-5.035, -2.907, 5.91], [-3.775, -2.182, 6.427], [-6.292, 2.18, 6.426], [-2.517, -0.002, 6.426], [-1.259, 2.18, 6.425], [-2.516, 4.359, 6.426], [-3.774, 2.18, 6.426], [-5.034, -0.002, 6.428], [-6.293, 2.182, 7.97], [-2.517, 0.002, 7.969], [-3.774, 2.18, 7.97], [-1.255, 2.182, 7.969], [-3.774, -2.179, 7.97], [-2.514, 4.362, 7.967], [-5.035, 0.002, 7.972], [-5.033, 2.909, 8.473], [-1.258, 0.728, 8.474], [-5.032, -1.453, 8.473], [-2.514, 2.91, 8.466], [-2.512, -1.452, 8.468], [-1.26, 5.088, 8.472], [-3.774, 0.726, 8.472], [-4.917, -3.484, 11.901], [-2.408, -1.304, 11.92], [-5.423, -0.222, 12.745], [-2.876, 1.94, 12.763], [-1.005, -0.424, 14.808], [-3.504, -2.619, 14.805], [-1.519, 2.858, 15.798], [-4.044, 0.666, 15.792], [-4.746, -3.754, 17.768], [-2.22, -1.579, 17.791], [-2.939, 1.682, 18.858], [-5.454, -0.493, 18.856], [-1.138, -0.546, 20.842], [-3.655, -2.73, 20.816]]}}, {"contact_face": "(0001)", "contact_strains_percent": [-5.8, -5.8], "area_angstrom2": 38.4, "formula": "C112N14Tl20", "electron_barrier_eV": 0.47, "hole_barrier_eV": 4.82, "interface_energy_J_per_m2": 3.18, "k_mesh": [6, 6, 1], "largest_force_eV_per_angstrom": 0.255, "relaxation_settled": false, "thickest_mixed_layer_angstrom": 0.0, "contact_atoms": 20, "contact_atoms_over_3.6_angstrom_from_the_semiconductors": 20, "structure_from_the_learned_potential": {"lattice_angstrom": [[-1.259, 6.541, 0.0], [-5.035, -4.361, 0.0], [-0.498, -0.98, 34.983]], "species": ["Tl", "Tl", "Tl", "Tl", "Tl", "Tl", "Tl", "Tl", "N", "N", "N", "N", "N", "N", "N", "C", "C", "C", "C", "C", "C", "C", "C", "C", "C", "C", "C", "C", "C", "C", "C", "C", "C", "C", "C", "C", "C", "C", "C", "C", "C", "C", "C", "C", "C", "C", "C", "C", "C", "C", "C", "C", "C", "C", "C", "C", "C", "C", "C", "C", "C", "C", "C", "C", "C", "C", "C", "C", "C", "C", "C", "C", "C", "C", "C", "C", "C", "C", "C", "C", "C", "C", "C", "C", "C", "C", "C", "C", "C", "C", "C", "C", "C", "C", "C", "C", "C", "C", "C", "C", "C", "C", "C", "C", "C", "C", "C", "C", "C", "C", "C", "C", "C", "C", "C", "C", "C", "C", "C", "C", "C", "C", "C", "C", "C", "C", "C", "N", "N", "N", "N", "N", "N", "N", "Tl", "Tl", "Tl", "Tl", "Tl", "Tl", "Tl", "Tl", "Tl", "Tl", "Tl", "Tl"], "cartesian_positions_angstrom": [[-4.556, 3.826, -14.551], [-1.408, 2.743, -14.545], [-3.924, 0.56, -14.536], [-2.044, 6.014, -14.525], [-4.859, -2.17, -11.389], [-5.537, 1.085, -11.398], [-2.364, -0.011, -11.342], [-2.976, 3.232, -11.362], [-5.029, -1.459, -8.469], [-2.518, 2.908, -8.47], [-1.253, 5.095, -8.472], [-2.514, -1.456, -8.463], [-1.257, 0.725, -8.465], [-3.774, 0.728, -8.455], [-5.034, 2.906, -8.462], [-1.252, 3.639, -7.956], [-3.768, -0.727, -7.951], [-2.512, 1.453, -7.95], [-1.256, -0.725, -7.948], [-5.03, -2.911, -7.948], [-3.777, 3.634, -7.945], [-5.03, 1.458, -7.94], [-3.778, 3.634, -6.418], [-2.516, 1.453, -6.421], [-3.78, -0.73, -6.421], [-1.262, -0.726, -6.418], [-5.036, -2.908, -6.421], [-1.259, 3.633, -6.421], [-5.036, 1.455, -6.413], [-3.777, -2.181, -5.903], [-2.522, 4.362, -5.904], [-2.521, -0.001, -5.902], [-0.002, -0.002, -5.903], [-1.258, 2.178, -5.904], [-5.037, 0.002, -5.904], [-3.775, 2.18, -5.904], [-3.78, -2.18, -4.361], [-2.518, 4.362, -4.36], [0.001, -0.002, -4.361], [-1.262, 2.181, -4.362], [-3.78, 2.179, -4.359], [-2.518, -0.002, -4.359], [-5.037, -0.002, -4.361], [-5.039, -1.456, -3.85], [-1.26, 5.087, -3.852], [-3.778, 0.725, -3.85], [-5.038, 2.908, -3.85], [-1.257, 0.726, -3.852], [-2.52, 2.908, -3.852], [-2.52, -1.456, -3.851], [-5.036, -1.454, -2.313], [-1.259, 5.088, -2.313], [-3.777, 0.727, -2.313], [-5.036, 2.907, -2.313], [-1.259, 0.727, -2.313], [-2.518, 2.907, -2.313], [-2.518, -1.454, -2.313], [-3.777, -0.727, -1.799], [-5.036, 1.454, -1.799], [-2.518, 1.454, -1.799], [-3.777, 3.634, -1.799], [-5.036, -2.907, -1.799], [-1.259, 3.634, -1.799], [-1.259, -0.727, -1.799], [-3.777, -0.727, -0.257], [-5.036, 1.454, -0.257], [-2.518, 1.454, -0.257], [-3.777, 3.634, -0.257], [-5.036, -2.907, -0.257], [-1.259, 3.634, -0.257], [-1.259, -0.727, -0.257], [-2.518, 0.0, 0.257], [-3.777, 2.18, 0.257], [-1.259, 2.18, 0.257], [-2.518, 4.361, 0.257], [-3.777, -2.18, 0.257], [-5.036, 0.0, 0.257], [-1.259, 6.541, 0.257], [-2.518, 0.0, 1.799], [-3.777, 2.18, 1.799], [-1.259, 2.18, 1.799], [-2.518, 4.361, 1.799], [-3.777, -2.18, 1.799], [-5.036, 0.0, 1.799], [-1.259, 6.541, 1.799], [-1.259, 0.727, 2.313], [-2.518, 2.907, 2.313], [-5.036, -1.454, 2.313], [-1.259, 5.088, 2.313], [-2.518, -1.454, 2.313], [-3.777, 0.727, 2.313], [-5.036, 2.907, 2.313], [-1.26, 0.728, 3.849], [-2.518, 2.908, 3.851], [-5.035, -1.452, 3.856], [-1.264, 5.085, 3.848], [-2.518, -1.454, 3.851], [-3.778, 0.724, 3.851], [-5.036, 2.909, 3.852], [-1.261, -0.725, 4.363], [-3.777, 3.636, 4.366], [-3.773, -0.728, 4.363], [-1.262, 3.634, 4.368], [-5.039, 1.451, 4.358], [-5.037, -2.908, 4.365], [-2.519, 1.453, 4.362], [-1.261, -0.733, 5.909], [-3.778, 3.633, 5.91], [-2.521, 1.453, 5.907], [-3.779, -0.729, 5.905], [-1.261, 3.634, 5.91], [-5.038, -2.908, 5.905], [-5.04, 1.454, 5.903], [-0.003, 0.001, 6.412], [-2.52, 4.358, 6.422], [-3.781, 2.179, 6.415], [-2.519, -0.001, 6.416], [-1.26, 2.178, 6.415], [-5.038, -0.0, 6.416], [-3.78, -2.183, 6.414], [-0.001, -0.006, 7.938], [-3.781, 2.178, 7.945], [-3.78, -2.183, 7.942], [-2.519, 4.357, 7.951], [-2.517, -0.007, 7.948], [-5.039, -0.008, 7.947], [-1.258, 2.174, 7.944], [-2.517, 2.9, 8.467], [-3.78, 0.722, 8.474], [-5.041, 2.903, 8.458], [-1.259, 5.085, 8.464], [-5.042, -1.46, 8.468], [-2.523, -1.46, 8.469], [-1.259, 0.718, 8.466], [-1.434, 3.227, 11.372], [-3.958, 1.019, 11.365], [-0.816, -0.03, 11.407], [-3.303, -2.244, 11.557], [-3.12, 3.315, 14.581], [-5.644, 1.139, 14.519], [-2.51, 0.038, 14.552], [-5.035, -2.14, 14.575], [-3.132, -1.828, 17.505], [-0.614, 0.348, 17.491], [-3.762, 1.441, 17.487], [-1.241, 3.629, 17.51]]}, "structure_relaxed_in_r2scan": {"lattice_angstrom": [[-1.259, 6.541, 0.0], [-5.035, -4.361, 0.0], [-0.781, -1.81, 37.125]], "species": ["Tl", "Tl", "Tl", "Tl", "Tl", "Tl", "Tl", "Tl", "N", "N", "N", "N", "N", "N", "N", "C", "C", "C", "C", "C", "C", "C", "C", "C", "C", "C", "C", "C", "C", "C", "C", "C", "C", "C", "C", "C", "C", "C", "C", "C", "C", "C", "C", "C", "C", "C", "C", "C", "C", "C", "C", "C", "C", "C", "C", "C", "C", "C", "C", "C", "C", "C", "C", "C", "C", "C", "C", "C", "C", "C", "C", "C", "C", "C", "C", "C", "C", "C", "C", "C", "C", "C", "C", "C", "C", "C", "C", "C", "C", "C", "C", "C", "C", "C", "C", "C", "C", "C", "C", "C", "C", "C", "C", "C", "C", "C", "C", "C", "C", "C", "C", "C", "C", "C", "C", "C", "C", "C", "C", "C", "C", "C", "C", "C", "C", "C", "C", "N", "N", "N", "N", "N", "N", "N", "Tl", "Tl", "Tl", "Tl", "Tl", "Tl", "Tl", "Tl", "Tl", "Tl", "Tl", "Tl"], "cartesian_positions_angstrom": [[-4.612, 3.678, -16.125], [-1.471, 2.567, -16.126], [-3.998, 0.418, -15.016], [-2.084, 5.871, -15.023], [-4.902, -2.308, -13.027], [-5.547, 0.981, -11.952], [-2.392, -0.094, -11.998], [-3.013, 3.15, -13.035], [-5.036, -1.447, -8.474], [-2.513, 2.913, -8.476], [-1.262, 5.096, -8.472], [-2.52, -1.448, -8.472], [-1.262, 0.733, -8.472], [-3.781, 0.736, -8.472], [-5.035, 2.916, -8.473], [-1.258, 3.642, -7.968], [-3.778, -0.718, -7.969], [-2.52, 1.461, -7.968], [-1.262, -0.72, -7.967], [-5.037, -2.901, -7.97], [-3.772, 3.638, -7.971], [-5.039, 1.463, -7.968], [-3.779, 3.639, -6.425], [-2.518, 1.462, -6.423], [-3.78, -0.719, -6.424], [-1.261, -0.722, -6.423], [-5.036, -2.899, -6.424], [-1.262, 3.64, -6.424], [-5.038, 1.463, -6.424], [-3.777, -2.173, -5.91], [-2.52, 4.366, -5.911], [-2.52, 0.007, -5.911], [-0.003, 0.008, -5.911], [-1.258, 2.188, -5.91], [-5.039, 0.009, -5.913], [-3.777, 2.187, -5.91], [-3.776, -2.175, -4.367], [-2.518, 4.365, -4.368], [-0.001, 0.005, -4.367], [-1.258, 2.185, -4.366], [-3.777, 2.186, -4.367], [-2.519, 0.004, -4.368], [-5.036, 0.006, -4.37], [-5.034, -1.447, -3.855], [-1.259, 5.092, -3.855], [-3.777, 0.732, -3.854], [-5.036, 2.912, -3.854], [-1.26, 0.731, -3.854], [-2.517, 2.911, -3.855], [-2.516, -1.449, -3.854], [-5.036, -1.454, -2.313], [-1.259, 5.088, -2.313], [-3.777, 0.727, -2.313], [-5.036, 2.907, -2.313], [-1.259, 0.727, -2.313], [-2.518, 2.907, -2.313], [-2.518, -1.454, -2.313], [-3.777, -0.727, -1.799], [-5.036, 1.454, -1.799], [-2.518, 1.454, -1.799], [-3.777, 3.634, -1.799], [-5.036, -2.907, -1.799], [-1.259, 3.634, -1.799], [-1.259, -0.727, -1.799], [-3.777, -0.727, -0.257], [-5.036, 1.454, -0.257], [-2.518, 1.454, -0.257], [-3.777, 3.634, -0.257], [-5.036, -2.907, -0.257], [-1.259, 3.634, -0.257], [-1.259, -0.727, -0.257], [-2.518, 0.0, 0.257], [-3.777, 2.18, 0.257], [-1.259, 2.18, 0.257], [-2.518, 4.361, 0.257], [-3.777, -2.18, 0.257], [-5.036, 0.0, 0.257], [-1.259, 6.541, 0.257], [-2.518, 0.0, 1.799], [-3.777, 2.18, 1.799], [-1.259, 2.18, 1.799], [-2.518, 4.361, 1.799], [-3.777, -2.18, 1.799], [-5.036, 0.0, 1.799], [-1.259, 6.541, 1.799], [-1.259, 0.727, 2.313], [-2.518, 2.907, 2.313], [-5.036, -1.454, 2.313], [-1.259, 5.088, 2.313], [-2.518, -1.454, 2.313], [-3.777, 0.727, 2.313], [-5.036, 2.907, 2.313], [-1.254, 0.723, 3.855], [-2.514, 2.904, 3.855], [-5.033, -1.456, 3.856], [-1.256, 5.082, 3.854], [-2.513, -1.457, 3.855], [-3.773, 0.722, 3.855], [-5.031, 2.904, 3.855], [-1.254, -0.731, 4.374], [-3.772, 3.631, 4.372], [-3.772, -0.731, 4.372], [-1.256, 3.63, 4.376], [-5.033, 1.45, 4.37], [-5.031, -2.911, 4.371], [-2.514, 1.449, 4.371], [-1.256, -0.733, 5.917], [-3.773, 3.629, 5.916], [-2.514, 1.448, 5.914], [-3.774, -0.733, 5.914], [-1.255, 3.626, 5.918], [-5.03, -2.911, 5.915], [-5.034, 1.448, 5.914], [0.003, -0.004, 6.425], [-2.514, 4.354, 6.426], [-3.773, 2.174, 6.422], [-2.515, -0.005, 6.421], [-1.255, 2.172, 6.422], [-5.031, -0.006, 6.423], [-3.771, -2.185, 6.424], [0.005, -0.006, 7.968], [-3.769, 2.172, 7.966], [-3.771, -2.188, 7.968], [-2.511, 4.357, 7.971], [-2.513, -0.006, 7.964], [-5.028, -0.01, 7.968], [-1.254, 2.174, 7.964], [-2.511, 2.901, 8.467], [-3.77, 0.718, 8.47], [-5.028, 2.898, 8.467], [-1.249, 5.081, 8.47], [-5.031, -1.464, 8.47], [-2.513, -1.459, 8.469], [-1.254, 0.721, 8.468], [-1.414, 3.219, 12.85], [-3.94, 1.038, 11.959], [-0.792, -0.067, 11.928], [-3.307, -2.231, 12.847], [-2.964, 3.833, 15.944], [-5.5, 1.619, 14.946], [-2.342, 0.519, 14.933], [-4.844, -1.611, 15.948], [-3.222, -2.032, 19.02], [-0.728, 0.106, 17.969], [-3.87, 1.197, 17.962], [-1.328, 3.42, 19.013]]}}, {"contact_face": "(0001)", "contact_strains_percent": [6.9, 6.9], "area_angstrom2": 49.4, "formula": "C144N18Tl24", "electron_barrier_eV": 0.48, "hole_barrier_eV": 4.82, "interface_energy_J_per_m2": 3.29, "k_mesh": [4, 4, 1], "largest_force_eV_per_angstrom": 0.175, "relaxation_settled": false, "thickest_mixed_layer_angstrom": 0.0, "contact_atoms": 24, "contact_atoms_over_3.6_angstrom_from_the_semiconductors": 24, "structure_from_the_learned_potential": {"lattice_angstrom": [[7.553, 0.0, 0.0], [-3.777, 6.541, 0.0], [-3.135, 1.621, 35.703]], "species": ["Tl", "Tl", "Tl", "Tl", "Tl", "Tl", "Tl", "Tl", "N", "N", "N", "N", "N", "N", "N", "N", "N", "C", "C", "C", "C", "C", "C", "C", "C", "C", "C", "C", "C", "C", "C", "C", "C", "C", "C", "C", "C", "C", "C", "C", "C", "C", "C", "C", "C", "C", "C", "C", "C", "C", "C", "C", "C", "C", "C", "C", "C", "C", "C", "C", "C", "C", "C", "C", "C", "C", "C", "C", "C", "C", "C", "C", "C", "C", "C", "C", "C", "C", "C", "C", "C", "C", "C", "C", "C", "C", "C", "C", "C", "C", "C", "C", "C", "C", "C", "C", "C", "C", "C", "C", "C", "C", "C", "C", "C", "C", "C", "C", "C", "C", "C", "C", "C", "C", "C", "C", "C", "C", "C", "C", "C", "C", "C", "C", "C", "C", "C", "C", "C", "C", "C", "C", "C", "C", "C", "C", "C", "C", "C", "C", "C", "C", "C", "C", "C", "C", "C", "C", "C", "C", "C", "C", "C", "C", "C", "C", "C", "C", "C", "C", "C", "N", "N", "N", "N", "N", "N", "N", "N", "N", "Tl", "Tl", "Tl", "Tl", "Tl", "Tl", "Tl", "Tl", "Tl", "Tl", "Tl", "Tl", "Tl", "Tl", "Tl", "Tl"], "cartesian_positions_angstrom": [[-0.844, 6.147, -14.005], [1.382, 3.337, -14.042], [6.964, 0.114, -14.031], [4.869, 2.927, -13.974], [1.414, 1.045, -11.338], [-0.608, 4.0, -11.304], [5.019, 0.679, -11.302], [3.303, 4.306, -11.308], [0.002, 2.911, -8.465], [-1.251, 5.085, -8.462], [1.263, 0.728, -8.463], [3.778, 5.084, -8.47], [5.039, 2.91, -8.463], [2.522, 2.909, -8.466], [3.784, 0.728, -8.47], [1.263, 5.088, -8.469], [6.294, 0.726, -8.463], [-2.514, 5.81, -7.956], [2.528, 1.459, -7.95], [2.519, 5.814, -7.947], [0.008, 5.817, -7.95], [1.264, 3.638, -7.949], [-0.0, 1.458, -7.949], [3.782, 3.631, -7.943], [-1.258, 3.633, -7.939], [5.038, 1.462, -7.945], [-2.515, 5.82, -6.422], [0.003, 5.819, -6.421], [2.52, 1.457, -6.419], [3.774, 3.637, -6.416], [2.522, 5.82, -6.417], [1.262, 3.64, -6.418], [-1.258, 3.644, -6.411], [0.002, 1.457, -6.417], [5.039, 1.46, -6.418], [1.26, 2.186, -5.91], [-1.255, 2.187, -5.908], [3.779, 2.182, -5.909], [3.779, 6.545, -5.906], [0.005, 4.367, -5.906], [-1.254, 6.544, -5.907], [2.52, 4.367, -5.906], [5.031, 4.366, -5.906], [1.26, 6.546, -5.907], [-1.257, 2.176, -4.367], [1.262, 2.175, -4.364], [3.779, 2.18, -4.366], [-0.001, 4.354, -4.366], [-1.259, 6.533, -4.362], [-3.773, 6.536, -4.363], [2.513, 4.358, -4.365], [5.032, 4.358, -4.363], [5.035, -0.002, -4.363], [5.04, 2.904, -3.854], [3.773, 5.082, -3.853], [6.296, 0.723, -3.855], [0.0, 2.903, -3.855], [-1.258, 5.078, -3.853], [1.26, 0.722, -3.853], [2.52, 2.905, -3.853], [1.255, 5.085, -3.854], [3.776, 0.725, -3.856], [5.036, 2.907, -2.313], [3.777, 5.088, -2.313], [6.294, 0.727, -2.313], [0.0, 2.907, -2.313], [-1.259, 5.088, -2.313], [1.259, 0.727, -2.313], [2.518, 2.907, -2.313], [1.259, 5.088, -2.313], [3.777, 0.727, -2.313], [-1.259, 3.634, -1.799], [-2.518, 5.814, -1.799], [0.0, 1.454, -1.799], [1.259, 3.634, -1.799], [0.0, 5.814, -1.799], [2.518, 1.454, -1.799], [3.777, 3.634, -1.799], [2.518, 5.814, -1.799], [5.036, 1.454, -1.799], [-1.259, 3.634, -0.257], [-2.518, 5.814, -0.257], [0.0, 1.454, -0.257], [1.259, 3.634, -0.257], [0.0, 5.814, -0.257], [2.518, 1.454, -0.257], [3.777, 3.634, -0.257], [2.518, 5.814, -0.257], [5.036, 1.454, -0.257], [0.0, 4.361, 0.257], [-1.259, 6.541, 0.257], [1.259, 2.18, 0.257], [2.518, 4.361, 0.257], [1.259, 6.541, 0.257], [3.777, 2.18, 0.257], [5.036, 4.361, 0.257], [0.0, 0.0, 0.257], [-1.259, 2.18, 0.257], [0.0, 4.361, 1.799], [-1.259, 6.541, 1.799], [1.259, 2.18, 1.799], [2.518, 4.361, 1.799], [1.259, 6.541, 1.799], [3.777, 2.18, 1.799], [5.036, 4.361, 1.799], [0.0, 0.0, 1.799], [-1.259, 2.18, 1.799], [1.259, 5.088, 2.313], [3.777, 0.727, 2.313], [2.518, 2.907, 2.313], [3.777, 5.088, 2.313], [6.294, 0.727, 2.313], [5.036, 2.907, 2.313], [-1.259, 5.088, 2.313], [1.259, 0.727, 2.313], [0.0, 2.907, 2.313], [1.258, 5.09, 3.851], [3.775, 0.726, 3.853], [2.512, 2.907, 3.853], [3.774, 5.085, 3.854], [6.291, 0.726, 3.853], [5.034, 2.907, 3.856], [-1.262, 5.09, 3.853], [1.258, 0.73, 3.853], [-0.004, 2.904, 3.854], [2.517, 1.453, 4.365], [2.518, 5.815, 4.365], [5.034, 1.454, 4.362], [-0.002, 1.45, 4.364], [-0.003, 5.814, 4.366], [1.253, 3.635, 4.362], [-2.522, 5.817, 4.364], [3.772, 3.632, 4.362], [-1.26, 3.635, 4.362], [2.516, 5.817, 5.91], [1.257, 3.638, 5.906], [-0.002, 5.82, 5.909], [2.52, 1.456, 5.907], [5.035, 1.456, 5.909], [-2.521, 5.818, 5.91], [0.003, 1.459, 5.909], [3.774, 3.639, 5.907], [-1.26, 3.636, 5.907], [-0.001, 4.366, 6.418], [-1.261, 6.545, 6.418], [2.514, 4.364, 6.421], [5.034, 0.002, 6.42], [3.776, 2.185, 6.42], [1.263, 2.185, 6.42], [5.035, 4.363, 6.421], [3.772, 6.546, 6.422], [6.296, 2.183, 6.423], [0.001, 4.366, 7.947], [-1.255, 6.544, 7.947], [-2.52, 4.362, 7.95], [3.772, 2.179, 7.949], [2.512, 4.36, 7.95], [1.261, 2.184, 7.955], [1.254, 6.54, 7.949], [-1.261, 2.185, 7.956], [-0.002, -0.003, 7.956], [-1.26, 5.09, 8.46], [3.77, 5.085, 8.472], [1.257, 5.089, 8.468], [3.776, 0.73, 8.471], [6.29, 0.729, 8.475], [-0.002, 2.914, 8.474], [5.03, 2.908, 8.47], [1.259, 0.727, 8.475], [2.518, 2.909, 8.474], [3.781, 3.597, 11.248], [-0.162, 3.732, 11.352], [2.006, 0.49, 11.351], [5.778, 0.217, 11.359], [5.616, 2.466, 14.006], [3.988, 5.702, 13.998], [1.767, 2.69, 13.998], [0.08, 5.95, 14.113], [3.712, 1.657, 16.606], [1.951, 4.734, 16.581], [-0.046, 1.307, 16.537], [-1.692, 4.703, 16.598], [5.784, 2.632, 19.129], [3.792, 5.602, 19.139], [1.724, 2.434, 19.146], [0.183, 6.009, 19.12]]}, "structure_relaxed_in_r2scan": {"lattice_angstrom": [[7.553, 0.0, 0.0], [-3.777, 6.541, 0.0], [-3.136, 1.653, 36.826]], "species": ["Tl", "Tl", "Tl", "Tl", "Tl", "Tl", "Tl", "Tl", "N", "N", "N", "N", "N", "N", "N", "N", "N", "C", "C", "C", "C", "C", "C", "C", "C", "C", "C", "C", "C", "C", "C", "C", "C", "C", "C", "C", "C", "C", "C", "C", "C", "C", "C", "C", "C", "C", "C", "C", "C", "C", "C", "C", "C", "C", "C", "C", "C", "C", "C", "C", "C", "C", "C", "C", "C", "C", "C", "C", "C", "C", "C", "C", "C", "C", "C", "C", "C", "C", "C", "C", "C", "C", "C", "C", "C", "C", "C", "C", "C", "C", "C", "C", "C", "C", "C", "C", "C", "C", "C", "C", "C", "C", "C", "C", "C", "C", "C", "C", "C", "C", "C", "C", "C", "C", "C", "C", "C", "C", "C", "C", "C", "C", "C", "C", "C", "C", "C", "C", "C", "C", "C", "C", "C", "C", "C", "C", "C", "C", "C", "C", "C", "C", "C", "C", "C", "C", "C", "C", "C", "C", "C", "C", "C", "C", "C", "C", "C", "C", "C", "C", "C", "N", "N", "N", "N", "N", "N", "N", "N", "N", "Tl", "Tl", "Tl", "Tl", "Tl", "Tl", "Tl", "Tl", "Tl", "Tl", "Tl", "Tl", "Tl", "Tl", "Tl", "Tl"], "cartesian_positions_angstrom": [[-0.664, 6.289, -14.685], [1.115, 3.17, -14.637], [6.977, -0.26, -14.722], [4.97, 3.245, -14.671], [1.37, 0.85, -12.222], [-0.588, 4.076, -12.026], [5.167, 0.845, -12.264], [3.18, 4.136, -12.093], [-0.0, 2.904, -8.47], [-1.257, 5.087, -8.47], [1.261, 0.724, -8.469], [3.777, 5.084, -8.47], [5.038, 2.907, -8.472], [2.518, 2.907, -8.47], [3.777, 0.725, -8.471], [1.261, 5.086, -8.471], [6.293, 0.727, -8.47], [-2.519, 5.811, -7.968], [2.519, 1.454, -7.968], [2.519, 5.814, -7.968], [0.001, 5.813, -7.968], [1.257, 3.633, -7.968], [0.001, 1.45, -7.968], [3.778, 3.631, -7.967], [-1.258, 3.634, -7.966], [5.034, 1.455, -7.968], [-2.517, 5.813, -6.424], [0.0, 5.813, -6.424], [2.518, 1.453, -6.424], [3.776, 3.633, -6.423], [2.518, 5.814, -6.424], [1.259, 3.633, -6.424], [-1.258, 3.634, -6.423], [-0.0, 1.452, -6.424], [5.036, 1.452, -6.424], [1.258, 2.179, -5.912], [-1.259, 2.18, -5.912], [3.777, 2.179, -5.913], [3.777, 6.54, -5.912], [0.0, 4.36, -5.911], [-1.259, 6.541, -5.911], [2.517, 4.361, -5.912], [5.035, 4.36, -5.912], [1.258, 6.54, -5.911], [-1.259, 2.18, -4.369], [1.259, 2.179, -4.368], [3.776, 2.18, -4.37], [-0.0, 4.36, -4.368], [-1.259, 6.541, -4.368], [-3.777, 6.541, -4.368], [2.518, 4.36, -4.368], [5.035, 4.36, -4.369], [5.036, -0.001, -4.368], [5.035, 2.906, -3.855], [3.777, 5.087, -3.855], [6.294, 0.726, -3.855], [0.0, 2.906, -3.855], [-1.259, 5.087, -3.855], [1.258, 0.726, -3.855], [2.518, 2.907, -3.855], [1.259, 5.086, -3.855], [3.777, 0.727, -3.855], [5.036, 2.907, -2.313], [3.777, 5.088, -2.313], [6.294, 0.727, -2.313], [0.0, 2.907, -2.313], [-1.259, 5.088, -2.313], [1.259, 0.727, -2.313], [2.518, 2.907, -2.313], [1.259, 5.088, -2.313], [3.777, 0.727, -2.313], [-1.259, 3.634, -1.799], [-2.518, 5.814, -1.799], [0.0, 1.454, -1.799], [1.259, 3.634, -1.799], [0.0, 5.814, -1.799], [2.518, 1.454, -1.799], [3.777, 3.634, -1.799], [2.518, 5.814, -1.799], [5.036, 1.454, -1.799], [-1.259, 3.634, -0.257], [-2.518, 5.814, -0.257], [0.0, 1.454, -0.257], [1.259, 3.634, -0.257], [0.0, 5.814, -0.257], [2.518, 1.454, -0.257], [3.777, 3.634, -0.257], [2.518, 5.814, -0.257], [5.036, 1.454, -0.257], [0.0, 4.361, 0.257], [-1.259, 6.541, 0.257], [1.259, 2.18, 0.257], [2.518, 4.361, 0.257], [1.259, 6.541, 0.257], [3.777, 2.18, 0.257], [5.036, 4.361, 0.257], [0.0, 0.0, 0.257], [-1.259, 2.18, 0.257], [0.0, 4.361, 1.799], [-1.259, 6.541, 1.799], [1.259, 2.18, 1.799], [2.518, 4.361, 1.799], [1.259, 6.541, 1.799], [3.777, 2.18, 1.799], [5.036, 4.361, 1.799], [0.0, 0.0, 1.799], [-1.259, 2.18, 1.799], [1.259, 5.088, 2.313], [3.777, 0.727, 2.313], [2.518, 2.907, 2.313], [3.777, 5.088, 2.313], [6.294, 0.727, 2.313], [5.036, 2.907, 2.313], [-1.259, 5.088, 2.313], [1.259, 0.727, 2.313], [0.0, 2.907, 2.313], [1.258, 5.087, 3.855], [3.776, 0.727, 3.855], [2.518, 2.907, 3.855], [3.776, 5.088, 3.855], [6.294, 0.726, 3.855], [5.035, 2.906, 3.855], [-1.258, 5.088, 3.855], [1.259, 0.726, 3.855], [-0.001, 2.908, 3.855], [2.517, 1.454, 4.369], [2.517, 5.814, 4.369], [5.035, 1.453, 4.369], [-0.0, 1.454, 4.368], [0.0, 5.815, 4.37], [1.259, 3.634, 4.368], [-2.518, 5.814, 4.368], [3.776, 3.635, 4.368], [-1.26, 3.634, 4.369], [2.518, 5.814, 5.912], [1.258, 3.634, 5.911], [-0.001, 5.814, 5.913], [2.518, 1.454, 5.912], [5.035, 1.454, 5.912], [-2.519, 5.814, 5.911], [-0.0, 1.454, 5.912], [3.776, 3.634, 5.911], [-1.259, 3.634, 5.912], [-0.001, 4.361, 6.424], [-1.261, 6.541, 6.424], [2.517, 4.361, 6.424], [5.035, -0.0, 6.423], [3.776, 2.181, 6.424], [1.258, 2.181, 6.424], [5.035, 4.361, 6.424], [3.776, 6.542, 6.424], [6.294, 2.181, 6.424], [-0.004, 4.362, 7.968], [-1.259, 6.542, 7.967], [-2.518, 4.358, 7.967], [3.773, 2.18, 7.967], [2.519, 4.365, 7.968], [1.262, 2.178, 7.968], [1.257, 6.539, 7.966], [-1.258, 2.184, 7.968], [-0.005, 0.002, 7.968], [-1.263, 5.09, 8.47], [3.779, 5.089, 8.472], [1.256, 5.086, 8.47], [3.777, 0.727, 8.471], [6.289, 0.73, 8.47], [0.003, 2.908, 8.471], [5.032, 2.905, 8.47], [1.256, 0.724, 8.47], [2.517, 2.912, 8.47], [3.817, 3.372, 12.112], [-0.495, 3.988, 12.322], [2.247, 0.582, 12.09], [5.864, -0.1, 12.01], [5.615, 2.23, 14.6], [4.082, 5.744, 14.503], [1.674, 2.712, 14.581], [0.089, 6.094, 14.774], [3.626, 1.623, 17.267], [1.997, 4.791, 17.079], [0.068, 1.422, 17.148], [-1.822, 4.62, 17.031], [5.786, 2.52, 19.755], [3.924, 5.756, 19.623], [1.948, 2.575, 19.849], [0.068, 5.724, 19.645]]}}], "notes_on_the_results": {"notes": ["the relaxation of cells 2 and 3 stopped before it had settled, so those values aren't a fully relaxed interface's"]}, "run_times": ["structure search with the learned potential PET-MAD, 3 runs (146 to 186 atoms): 1,242 to 1,541 s each on 16 vCPUs (AMD EPYC, Intel Xeon).", "r²SCAN relaxation in our DFT code, 3 runs (146 to 186 atoms): 227 to 423 s each on 16 vCPUs (AMD EPYC, Intel Xeon).", "r²SCAN single point in our DFT code, 3 runs (146 to 186 atoms): 391 to 518 s each on 16 vCPUs (AMD EPYC, Intel Xeon)."]}